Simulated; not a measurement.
{"material": "amorphous B₆₈Ge₁₆Si₁₆ oxide", "nominal_atomic_percent": {"B": 25.56, "Ge": 6.02, "O": 62.41, "Si": 6.02}, "how_its_cells_were_made": "The learned potential PET-MAD-S 1.6 cooled 6 melts of about 100 atoms (starting temperature 3100 to 4000 K) at 85 to 110 K/ps, with its pressure corrected to DFT's, to 45% of their starting temperature, and then to 300 K in a few ps. VASP, in r²SCAN+rVV10 without spin, then relaxed each glass's atoms and volume at 0 K. Springs kept the hot anions from pairing. So fast a quench leaves more disorder than a real glass has, and the composition may really crystallise or unmix.", "cell": "Number 2 of 6. One cell's values scatter about the glass's.", "atoms_in_the_cell": {"B": 26, "Ge": 6, "O": 63, "Si": 6}, "structure": {"method": "A learned potential's quench, last relaxed in r²SCAN+rVV10 by our DFT code.", "cubic_cell_side_angstrom": 10.849, "positions_angstrom": {"B": [[7.45, 10.43, 0.36], [8.84, 8.45, 3.65], [10.79, 10.15, 3.78], [1.08, 6.04, 5.14], [5.82, 3.03, 0.75], [3.45, 9.95, 9.51], [3.88, 10.24, 5.49], [6.3, 10.62, 6.1], [6.61, 6.63, 8.39], [1.48, 0.38, 9.82], [3.53, 1.44, 9.16], [6.4, 8.2, 6.55], [2.66, 2.57, 4.1], [10.27, 0.18, 6.86], [7.29, 2.04, 6.76], [2.4, 6.09, 8.14], [10.0, 5.79, 6.63], [9.7, 2.45, 6.23], [3.64, 7.52, 9.84], [4.33, 3.82, 5.37], [4.96, 2.67, 7.58], [10.28, 4.33, 2.9], [0.15, 5.35, 8.79], [9.11, 6.08, 4.47], [1.42, 10.16, 5.77], [0.93, 3.51, 5.43]], "Ge": [[8.31, 2.91, 10.8], [4.04, 1.41, 2.15], [7.02, 5.65, 0.26], [3.88, 5.35, 0.82], [9.56, 1.67, 2.78], [2.25, 6.9, 2.7]], "O": [[1.66, 6.98, 4.32], [2.55, 1.82, 2.96], [9.9, 5.54, 7.99], [7.03, 9.13, 0.35], [4.11, 8.75, 9.53], [6.63, 2.95, 1.95], [5.38, 8.62, 2.43], [5.26, 7.59, 6.06], [9.19, 2.33, 9.4], [2.12, 10.01, 9.83], [2.2, 1.53, 9.56], [4.19, 2.53, 8.7], [1.67, 2.44, 5.04], [6.6, 2.68, 10.47], [8.03, 1.32, 3.55], [0.04, 5.29, 10.15], [1.12, 6.61, 1.39], [3.74, 3.4, 4.22], [8.5, 7.27, 4.25], [8.43, 2.78, 6.59], [2.42, 4.57, 0.27], [6.86, 9.37, 6.04], [9.99, 9.07, 4.03], [2.72, 10.17, 6.21], [0.18, 4.25, 1.76], [6.31, 2.55, 7.57], [4.29, 6.85, 10.84], [6.93, 0.41, 1.32], [7.16, 6.48, 9.62], [10.1, 1.16, 5.91], [1.13, 10.23, 4.45], [2.74, 8.49, 2.3], [3.6, 5.77, 2.49], [8.0, 8.98, 2.72], [4.95, 10.8, 6.13], [4.92, 5.06, 5.42], [8.99, 5.54, 5.74], [4.28, 3.0, 6.44], [1.34, 4.72, 4.91], [2.6, 6.92, 9.19], [3.95, 9.85, 4.2], [7.17, 0.82, 6.17], [4.5, 2.48, 0.86], [7.03, 6.77, 1.57], [5.5, 4.62, 0.56], [3.18, 6.13, 7.01], [3.82, 10.63, 1.59], [10.53, 0.26, 2.83], [0.15, 0.43, 10.08], [4.16, 0.22, 9.18], [0.25, 6.47, 6.12], [8.37, 10.82, 10.29], [5.37, 1.18, 3.31], [1.37, 5.2, 8.16], [9.49, 0.16, 7.97], [9.81, 5.52, 3.41], [8.4, 4.62, 0.39], [10.03, 3.16, 3.58], [5.58, 5.82, 7.96], [7.09, 7.65, 7.61], [10.67, 3.43, 6.24], [0.45, 10.14, 6.74], [9.3, 2.03, 1.11]], "Si": [[9.53, 0.72, 9.48], [6.78, 1.44, 2.56], [0.92, 5.18, 0.65], [4.0, 9.41, 2.66], [6.82, 8.37, 1.77], [4.74, 6.15, 6.59]]}}, "density": {"method": "The volume that VASP's r²SCAN+rVV10 gave after the learned potential's quench.", "known_error": "It was 4% from the measured density (root mean square) in 45 oxide glasses and dense films.", "g_per_cm3": 2.46}, "thermal_conductivity": {"method": "Calculated by the harmonic theory of Allen and Feldman, in r²SCAN+rVV10 without spin, by our plane-wave PAW DFT code. That relaxed the cell's atoms again at its volume, to 0.003 eV/Å, and found its force constants by perturbation theory, at 500 eV and Γ. They were interpolated to 4×4×4 wavevectors, with the long-ranged forces of the Born charges. A mode's diffusivity sums its couplings to the others by the heat flux, and we gave that sum's delta function a Gaussian's standard deviation of 1.9 meV, which is four spacings of the lower half of the modes. The modes have Bose–Einstein statistics, and the structure is frozen at every temperature. Anharmonicity, the long free paths of sound waves, any electrons' heat and a film's interfaces are left out.", "known_error": "It usually reads low, and it failed its check on films. For about 55 bulk oxide glasses at room temperature, it gave a median 0.8 of the measured value, and 0.65 to 1.1 for eight in ten. About a quarter of those were measured as diffusivities, which we multiplied by our own heat capacities. For 19 oxide and nitride films the median was 0.8 too, but that range was 0.5 to 1.6, and it predicted the changes between one laboratory's films no better than assuming none. In–Zn and In–Ga–Zn oxides read 0.45 to 0.75, and no oxide of Hf or Zr could be checked. Other temperatures are nearly unchecked, and the cold values can be much lower still, as Si₃N₄'s was at 100 K.", "at_300_k_w_per_m_k": 0.614, "along_x_y_and_z_at_300_k_w_per_m_k": [0.73, 0.603, 0.509], "by_temperature_w_per_m_k": {"100 K": 0.329, "150 K": 0.43, "200 K": 0.505, "250 K": 0.564, "300 K": 0.614, "400 K": 0.695, "500 K": 0.756, "600 K": 0.801}}, "dielectric_response": {"method": "Perturbation theory in r²SCAN+rVV10 by our DFT code, on a shifted 2×2×2 mesh, with the ions' part from the harmonic modes at Γ. One soft mode can dominate that part in a cell.", "known_error": "These weren't themselves checked against measurements. In 356 oxide cells both constants were a median 2% above those of a method in VASP, whose static constant erred by about 25% against measured oxides. That one was 1.6 to 1.8 times too high for five of nine films with much La or Zr, and only 0.4 to 0.6 of the four highest measured constants, those of Nb₂O₅, SrTa₂O₆, LaLuO₃ and a bismuth borate.", "electronic_dielectric_constant": 2.34, "static_dielectric_constant": 4.08, "mean_born_charges_e": {"B": 2.3, "Ge": 3.18, "O": -1.56, "Si": 3.26}}, "run_times": ["r²SCAN+rVV10 relaxation, perturbation theory with a field and Allen–Feldman sums in our DFT code (101 atoms): 331 s on 16 vCPUs (AMD EPYC)."]}